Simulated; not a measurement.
{"series": "Selective deposition: H₂ [hydrogen] on what Mo(PhEt)₂ [bis(ethylbenzene)molybdenum] leaves on each surface", "what_changes": "the surface", "about": "These values are gathered from the members' own records, and the series may have further members that aren't given here. A pair of members is compared in the methods that have both. The methods disagree on it if two put it in opposite orders, each by more than any stated margin, and it's otherwise too close to tell if one is within that margin. Signs are counted likewise. A percentage is null where the mean size is within the margin. Agreement between methods doesn't show that they're right.", "quantities": [{"quantity": "the whole molecule's adsorption energy, in eV", "methods_and_checks": ["Plane-wave PAW DFT on slabs in the DFT code. Learned potentials proposed the structures, r²SCAN+rVV10 converged them, and any other method is a single point on those. Energies have no zero-point terms. The fastest of the searched reactions is taken for each member, by transition-state theory at 250 °C and 10 Pa, so its sort can change along the series. No rate can exceed the gas's collisions with a site. A star marks what is bound to the surface, and an amorphous face is one small patch, whose sites may not be typical. A product can fall back until its by-product leaves, or until a further step uses it up, which is assumed to take a second. An H atom that splits off an arriving molecule on a metal is assumed not to return. This method's transition states missed our check against measurements: r²SCAN+rVV10 put 18 of 19, mostly of small molecules on silicon and metals, lower against the gas than experiments do, and was off by 0.38 eV on average (76% of their mean size, or 3.7 decades in a rate at 250 °C), and rev-vdW-DF2 by 0.30 eV (59%). A second check judged r²SCAN+rVV10's mean errors by pass marks that we fixed beforehand. Its measurements are mostly of small molecules, and its desorptions mostly of weakly bound ones, near 200 K. The 55 free-energy barriers to desorption from metals were 22% off, mostly too high, which passes, but is no better than guessing one value for all (rev-vdW-DF2 was 30% off, mostly too low, and misses). Without Au and Ag r²SCAN+rVV10's error is 32%, which would miss. The 31 on bare oxides and graphite were 18% off, which passes (rev-vdW-DF2 was 29% off, and misses). The 20 prefactors of desorption were 1.5 decades off, mostly too high, which only just passes, but is no better than guessing one value for all. The 16 free-energy barriers to a first reaction on metals were 26% off, mostly too low, which misses (rev-vdW-DF2 was 26% off, mostly too low, and misses). The 14 free-energy barriers to a layer's decomposition on metals were 51% off, mostly too high, which misses, and is no better than guessing one value for all (rev-vdW-DF2 was 50% off, and misses). The worst was four times too high, in a perfect layer that left its fragments no free site, and 3 more layers gave no value. The 10 chances that a precursor reacts at a collision were 4.2 decades off, too high in 8, which misses, and is no better than guessing one value for all (rev-vdW-DF2 was 4.0 decades off, too high in 8, and misses). About half of those references are our estimates from the dose that saturates a face, whereas the calculation is for its best site. The 12 chances that H₂ or CH₄ reacts at a collision with a metal were 1.6 decades off, too high in 12, which passes (rev-vdW-DF2 was 1.0 decades off, too high in 10, and passes). The 43 full layers' densities were 27% off, which misses. On metals the outcome was right for 42 of 43 molecules that react on heating, and 18 of 27 that leave whole, which misses. Another 5 of its slowest cases hadn't ended. No rate was checked for a precursor of Mo, Ru or Hf, on a native oxide, or for any precursor on a layer. These are calculated steps on ideal slabs, and no forecast of whether or where a film grows, even where the methods agree. A rule that we built on such steps called 22 of 50 published cases of selective deposition rightly (44%), where always saying “no selectivity” gets 25."], "members": [{"member": "TiN(111), with a full layer of O in the places of the next N, and H on one O in three", "note": "Its cell is the wider one. The fragment is taken as given. By r²SCAN+rVV10 at 250 °C and 10 Pa it forms at 10^-7.9 s⁻¹ for each site, and falls back at 10^-6.2 s⁻¹. That first reaction has doubts of its own. Our oxidised TiN ends in a closed, ordered layer, in which each O is bonded to three Ti, with no terminal OH or open Ti. In r²SCAN+rVV10 at 250 °C, eight inhibitors reacted 3 to 26 decades more slowly on it than on our amorphous TiO₂, so a real, disordered oxide on TiN may be far more reactive.", "r²SCAN+rVV10": -0.1, "rev-vdW-DF2": -0.1, "optB88-vdW": -0.13}, {"member": "amorphous Al₂O₃ with 7.2 OH per nm²", "note": "Its cell is the wider one. The fragment is taken as given. By r²SCAN+rVV10 at 250 °C and 10 Pa it forms at 10^-4.8 s⁻¹ for each site, and falls back at 10^2.8 s⁻¹.", "r²SCAN+rVV10": -0.06, "rev-vdW-DF2": -0.06, "optB88-vdW": -0.08, "HSE06-D3(BJ)": -0.08, "ωB97M-V": -0.07}, {"member": "amorphous HfO₂ with 6.7 OH per nm²", "note": "The fragment is taken as given. By r²SCAN+rVV10 at 250 °C and 10 Pa it forms at 10^-4.0 s⁻¹ for each site, and falls back at 10^3.3 s⁻¹.", "r²SCAN+rVV10": -0.11, "rev-vdW-DF2": -0.11, "optB88-vdW": -0.15, "ωB97M-V": -0.13}, {"member": "amorphous Si₃N₄ with 4.3 NH₂ and 4.3 NH per nm²", "note": "D3's coefficients for Mo switch near these structures, by a step of about 0.10 eV for each such atom, so HSE06-D3(BJ)'s values are less sure. The fragment is taken as given, and may form too slowly, or last too briefly, to matter.", "r²SCAN+rVV10": -0.12, "rev-vdW-DF2": -0.12, "HSE06-D3(BJ)": -0.13}, {"member": "amorphous TiO₂ with 4.1 OH per nm²", "note": "The fragment is taken as given. By r²SCAN+rVV10 at 250 °C and 10 Pa it forms at 10^-1.3 s⁻¹ for each site, and falls back at 10^3.3 s⁻¹. That first reaction has doubts of its own.", "r²SCAN+rVV10": -0.08, "rev-vdW-DF2": -0.09, "optB88-vdW": -0.12, "HSE06-D3(BJ)": -0.12}, {"member": "hydroxylated monoclinic ZrO₂(-111), with 4.5 bridging OH per nm²", "note": "The fragment is taken as given. By r²SCAN+rVV10 at 250 °C and 10 Pa it forms at 10^-5.9 s⁻¹ for each site. That first reaction has doubts of its own.", "r²SCAN+rVV10": -0.26, "rev-vdW-DF2": -0.2, "optB88-vdW": -0.21, "HSE06-D3(BJ)": -0.28, "ωB97M-V": -0.27}, {"member": "methylated amorphous SiO₂ (a model of SiOCH), with 2.8 Si–CH₃ and 1.4 OH per nm²", "note": "The fragment is taken as given. By r²SCAN+rVV10 at 250 °C and 10 Pa it forms at 10^-7.6 s⁻¹ for each site, and falls back at 10^3.4 s⁻¹. That first reaction has doubts of its own.", "r²SCAN+rVV10": -0.08, "rev-vdW-DF2": -0.08, "optB88-vdW": -0.1, "HSE06-D3(BJ)": -0.09, "ωB97M-V": -0.09}, {"member": "β-Si₃N₄(0001) with 6.0 OH and 6.0 NH per nm²", "note": "The fragment is taken as given. By r²SCAN+rVV10 at 250 °C and 10 Pa it forms at 10^-8.2 s⁻¹ for each site, and falls back at 10^4.6 s⁻¹.", "r²SCAN+rVV10": -0.07, "rev-vdW-DF2": -0.08, "optB88-vdW": -0.1, "HSE06-D3(BJ)": -0.09, "ωB97M-V": -0.09}]}, {"quantity": "the energy of the fastest reaction's top, from the reactants, in eV"}, {"quantity": "the fastest reaction's barrier from the bound molecule, in eV"}, {"quantity": "the fastest reaction's effective free-energy barrier G at 250 °C and 10 Pa, in eV, such that its rate for a site is (kT/h) exp(−G/kT)"}]}